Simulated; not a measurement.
{"formula": "Mg5Rh2Ir", "space_group": "I4/mmm", "property": "optical response and colour of a metal", "method": {"name": "r²SCAN", "program": "dft", "known_error": "In our tests on 21 metals, its reflectance near 633 nm missed the measured one by 4 percentage points in the median, but by 19 to 28 in copper, TiN and AuAl₂, and in an earlier test by 38 in VN."}, "notes": ["The spectrum is that of independent particles, without local fields or spin–orbit coupling. The free electrons' damping isn't calculated, but taken as 0.1 eV. The transitions between bands are smeared by 0.1 eV, and their lifetimes, which would smooth peaks and dips, are left out.", "A reflectance is a flat surface's at normal incidence, and the colour is that of its mirror reflection in daylight. They and ε are means over polarisations. The film is free-standing and has that mean ε, and the sunlight is AM1.5G. The sphere is far smaller than the wavelength, and a value for a range is a mean over photon energy.", "The lowest plasmon is taken as the first energy at which ε₁ rises through zero with an ε₂ under 2, or under 5 if that zero is sharp. The strongest peak of energy loss can lie far higher. Over 8 eV ε₁ often grazes zero, so the plasmon can be many eV wide, and another zero could have counted. Its energy hasn't been tested against measurement."], "values": {"unscreened_plasma_energy_of_free_electrons_eV": 4.44, "least_unscreened_plasma_energy_over_polarisations_eV": 4.02, "polarisation_of_plasmon_and_onset": "along c", "lowest_plasmon_eV": 14.48, "interband_onset_eV": null, "reflectance_percent": {"450 nm": 55, "550 nm": 64, "633 nm": 64, "650 nm": 63}, "permittivity_at_633_nm": {"ε1": -8.8, "ε2": 20}, "interband_ε2": {"0.5 eV": 71, "0.75 eV": 59, "1 eV": 46, "1.25 eV": 27, "1.5 eV": 21, "2 eV": 19, "3 eV": 7.3, "5 eV": 5.4}, "plasmonic_quality_−ε1/ε2_at_633_nm": 0.44, "colour_CIELAB": {"L*": 84, "a*": -3, "b*": 8, "C*": 8}, "sunlight_absorbed_by_an_opaque_piece_percent": 35, "daylight_through_a_10_nm_film_percent": 27, "width_of_hyperbolic_range_eV": 0.0, "absorption_of_a_small_sphere_in_water_um2_per_um3": {"400 to 700 nm": 24, "700 to 1350 nm": 5.0}, "mean_interband_ε2_from_800_to_2500_nm": 43}, "structure": {"cell": {"a": 6.326, "c": 6.256}, "sites": [["Mg", "2a", 0, 0, 0], ["Mg", "8f", 0.25, 0.25, 0.25], ["Rh", "4c", 0, 0.5, 0], ["Ir", "2b", 0, 0, 0.5]], "relaxed_in": "r²SCAN", "starting_structure": "a calculated one from the Alexandria database"}, "ground_state": {"method": "r²SCAN", "program": "dft", "energy_above_hull_meV_per_atom": 59, "magnetic_order": "none"}, "notes_on_the_results": {"notes": ["The free electrons' plasma energy is 4.44 eV (4.0 across c and 5.2 along c). The plasmon is given for light polarised along c, where the crystal conducts best. That polarisation's ε₁ first rises through zero at 3.59 eV, but with an ε₂ of 6.3 that is too damped to count as a plasmon. The lowest zero that is sharp, or has little loss, is the plasmon at 14.48 eV.", "Up to 8 eV, the mean ε₂ of the transitions between bands has a local peak of 8.5 at 4.1 eV. For light polarised along c, the ε₂ of the transitions between bands is already over 1 at 0.3 eV, the lowest energy that is looked at, so no onset is given. A clear window, in which it stays under 1 just above the plasmon, is looked for only where the plasmon lies under 5 eV.", "At 633 nm, depending on the polarisation, it reflects 62% across c and 67% along c, a contrast of 5 points.", "The absorption of a small sphere of it in water has no strong, clear peak between 0.5 and 5 eV, but rises to 94 μm² per μm³ by 5 eV. The sphere's plasmon needs ε₁ near −3.5 and a small ε₂.", "From 3.59 eV to 4.00 eV, ε₁ is negative for one polarisation and positive for another, and that is the widest of several such stretches. But to count as hyperbolic it has to be larger in size than ε₂ in both, and no such range is 0.05 eV wide. Within that stretch it comes nearest at 3.66 eV, where ε is −0.53 + 7.0i across c and 0.55 + 6.7i along c."]}, "run_times": {"this_property": ["r²SCAN single point with independent-particle optics (8 atoms, 8×8×8 k-mesh, 106 bands, k·p interpolation between the k-points): 78 s on 4 vCPUs (AMD EPYC)."]}}